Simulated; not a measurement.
{"formula": "CuAg2Au8", "space_group": "C2/m", "property": "electric field gradients and quadrupole couplings", "method": {"name": "r²SCAN", "program": "dft", "known_error": "These runs use's own PAW data, which differ from the ground state's."}, "notes": ["The gradients are for atoms at rest. Vzz is the tensor's principal value of largest size. A coupling is the size of eQVzz/h, for the isotope's tabulated quadrupole moment Q (Stone, IAEA, INDC(NDS)-0833, 2021). A site's number counts its element's sites in the structure's order.", "Spin–orbit coupling is left out, which can move the gradients at and beside Au. In our tests it moved some heavy elements' by next to nothing, and Bi's in Bi₂Se₃ by over half."], "caution": "Some of these results are doubtful; see the notes after them.", "structure": {"cell": {"a": 14.721, "b": 4.079, "c": 6.451, "beta": 105.26}, "sites": [["Cu", "2a", 0, 0, 0], ["Ag", "4i", 0.2746, 0, 0.3653], ["Au", "4i", 0.0896, 0, 0.4423], ["Au", "4i", 0.179, 0, 0.9092], ["Au", "4i", 0.3661, 0, 0.8242], ["Au", "4i", 0.4557, 0, 0.2677]], "relaxed_in": "r²SCAN", "starting_structure": "a calculated one from the Alexandria database"}, "values": {"sites": {"Cu": {"Vzz_1e21_V_per_m2": null}, "Ag": {"Vzz_1e21_V_per_m2": -1.01, "asymmetry": 0.25}, "Au1": {"Vzz_1e21_V_per_m2": 2.34, "asymmetry": 0.96, "Vzz_axis": "at 42° to its shortest bond (to Cu)", "isotope": "197Au", "quadrupole_coupling_size_MHz": 30.9, "highest_NQR_line_MHz": 17.7}, "Au2": {"Vzz_1e21_V_per_m2": 2.83, "asymmetry": 0.97, "Vzz_axis": "at 50° to its shortest bond (to Cu)", "isotope": "197Au", "quadrupole_coupling_size_MHz": 37.4, "highest_NQR_line_MHz": 21.4}, "Au3": {"Vzz_1e21_V_per_m2": -5.2, "asymmetry": 0.6, "Vzz_axis": "at 46° to its shortest bond (to Au)", "isotope": "197Au", "quadrupole_coupling_size_MHz": 68.7, "highest_NQR_line_MHz": 36.4}, "Au4": {"Vzz_1e21_V_per_m2": -3.83, "asymmetry": 0.52, "Vzz_axis": "at 39° to its shortest bond (to Au)", "isotope": "197Au", "quadrupole_coupling_size_MHz": 50.7, "highest_NQR_line_MHz": 26.4}}}, "ground_state": {"method": "r²SCAN", "program": "dft", "energy_above_hull_meV_per_atom": 18, "magnetic_order": "none"}, "notes_on_the_results": {"notes": ["In 10²¹ V/m², Vzz comes out as −0.16 (asymmetry 0.16) at Cu. That isn't given as a value, since it changes much with the k-points.", "At Au1, a coarser mesh of k-points changes the gradient by 9%.", "At Au2, a coarser mesh of k-points changes the gradient by 8%.", "By Löwdin's projections in the DFT code, Au2's d orbitals hold 9.78 electrons, and dxy + dx²−y² − (dxz + dyz)/2 − dz² is −0.01, with z along the axis of Vzz; Au3's d orbitals hold 9.78 electrons, and dxy + dx²−y² − (dxz + dyz)/2 − dz² is +0.01, with z along the axis of Vzz; Au4's d orbitals hold 9.78 electrons, and dxy + dx²−y² − (dxz + dyz)/2 − dz² is +0.01, with z along the axis of Vzz. These counts move charge from anions to cations, so they compare only between sites with like neighbours, and to about 0.03 electron. A positive imbalance makes Vzz more positive, but uneven p orbitals, which aren't counted, often outweigh it.", "The gradient at Au1, Au2, Au3 and Au4 is less sure than the known error says. Those of linear gold(I) were 11 to 38% too small, and those of square-planar gold(III) up to 1.9 mm/s off, most of all where the measured one is near zero.", "At Ag, a coarser mesh of k-points may change the gradient by up to a quarter, or by 0.04 × 10²¹ V/m² where it is small.", "Where the asymmetry is near 1, Vzz's sign and axis say little."]}, "run_times": {"this_property": ["r²SCAN single point with electric field gradients (11 atoms, 1,080 k-points): 91 s on 16 vCPUs (Intel Xeon).", "r²SCAN single point with electric field gradients on a coarser k-mesh as a check (11 atoms, 540 k-points): 34 s on 4 vCPUs (Intel Xeon).", "r²SCAN single point (11 atoms, 540 k-points): 30 s on 16 vCPUs (AMD EPYC).", "Together these used 35 vCPU-minutes."]}}